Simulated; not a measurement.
{"formula": "ScPdSn4", "space_group": "I4/mcm", "property": "optical response and colour of a metal", "method": {"name": "r²SCAN", "program": "dft", "known_error": "In our tests on 21 metals, its reflectance near 633 nm missed the measured one by 4 percentage points in the median, but by 19 to 28 in copper, TiN and AuAl₂, and in an earlier test by 38 in VN."}, "notes": ["The spectrum is that of independent particles, without local fields or spin–orbit coupling. The free electrons' damping isn't calculated, but taken as 0.1 eV. The transitions between bands are smeared by 0.1 eV, and their lifetimes, which would smooth peaks and dips, are left out.", "A reflectance is a flat surface's at normal incidence, and the colour is that of its mirror reflection in daylight. They and ε are means over polarisations. The film is free-standing and has that mean ε, and the sunlight is AM1.5G. The sphere is far smaller than the wavelength, and a value for a range is a mean over photon energy. The dip is the lowest clear local minimum from 390 to 750 nm, and its place is only rough.", "The lowest plasmon is taken as the first energy at which ε₁ rises through zero with an ε₂ under 2, or under 5 if that zero is sharp. The strongest peak of energy loss can lie far higher. Over 8 eV ε₁ often grazes zero, so the plasmon can be many eV wide, and another zero could have counted. Its energy hasn't been tested against measurement.", "The remaining notes are on the crystal's structure and ground state.", "r²SCAN puts grey tin, the reference for Sn, about 0.1 eV per atom too far below white tin, the metal (against the real difference in Mehl et al., arXiv:2010.07168). So a metal's formation energy can be about 0.1 eV too high for each Sn atom, as our fit to measured intermetallics also finds, with a wide scatter. That changes its energy above the hull only where elemental Sn is a competing phase."], "structure": {"cell": {"a": 6.507, "c": 13.215}, "sites": [["Sc", "4a", 0, 0, 0.25], ["Pd", "4c", 0, 0, 0], ["Sn", "16l", 0.1618, 0.6618, 0.1106]], "relaxed_in": "r²SCAN", "starting_structure": "a calculated one from the Alexandria database"}, "values": {"unscreened_plasma_energy_of_free_electrons_eV": 3.78, "least_unscreened_plasma_energy_over_polarisations_eV": 3.71, "polarisation_of_plasmon_and_onset": "none, as they are those of the mean ε", "lowest_plasmon_eV": 14.35, "interband_onset_eV": null, "reflectance_percent": {"450 nm": 54, "550 nm": 57, "633 nm": 60, "650 nm": 60}, "permittivity_at_633_nm": {"ε1": -4.4, "ε2": 23}, "dip_in_reflectance": {"wavelength_nm": 410, "reflectance_percent": 54}, "interband_ε2": {"0.5 eV": 55, "0.75 eV": 69, "1 eV": 48, "1.25 eV": 40, "1.5 eV": 37, "2 eV": 22, "3 eV": 17, "5 eV": 6.6}, "plasmonic_quality_−ε1/ε2_at_633_nm": 0.19, "colour_CIELAB": {"L*": 80, "a*": 1, "b*": 3, "C*": 3}, "sunlight_absorbed_by_an_opaque_piece_percent": 38, "daylight_through_a_10_nm_film_percent": 21, "width_of_hyperbolic_range_eV": 0.0, "absorption_of_a_small_sphere_in_water_um2_per_um3": {"400 to 700 nm": 14, "700 to 1350 nm": 3.9}, "mean_interband_ε2_from_800_to_2500_nm": 49}, "ground_state": {"method": "r²SCAN", "program": "dft", "energy_above_hull_meV_per_atom": 102, "magnetic_order": "none"}, "notes_on_the_results": {"notes": ["The free electrons' plasma energy is 3.78 eV (3.7 across c and 3.9 along c). The mean ε₁ first rises through zero at 0.56 eV, but with an ε₂ of 61 that is too damped to count as a plasmon. The lowest zero that is sharp, or has little loss, is the plasmon at 14.35 eV.", "Up to 8 eV, the mean ε₂ of the transitions between bands has a local peak of 70 at 0.8 eV. It is already over 1 at 0.3 eV, the lowest energy that is looked at, so no onset is given. A clear window, in which it stays under 1 just above the plasmon, is looked for only where the plasmon lies under 5 eV.", "At 633 nm, depending on the polarisation, it reflects 61% across c and 57% along c, a contrast of 3 points by the unrounded values.", "The absorption of a small sphere of it in water has no strong, clear peak between 0.5 and 5 eV, but rises to 77 μm² per μm³ by 5 eV. The sphere's plasmon needs ε₁ near −3.5 and a small ε₂.", "From 1.08 eV to 1.52 eV, ε₁ is negative for one polarisation and positive for another, and that is the widest of several such stretches. But to count as hyperbolic it has to be larger in size than ε₂ in both, and no such range is 0.05 eV wide. Within that stretch it comes nearest at 1.40 eV, where ε is −10 + 41i across c and 9.3 + 36i along c."]}, "run_times": {"this_property": ["r²SCAN single point with independent-particle optics (12 atoms, 245 k-points, 186 bands, k·p interpolation between the k-points): 3.0 min on 4 vCPUs (Intel Xeon)."]}}